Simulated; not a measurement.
{"property": "adsorption energy", "adsorbate": "SiMe3(NEt2)", "adsorbate_name": "(diethylamino)trimethylsilane", "adsorbate_formula": "C7H19NSi", "surface": "bare θ-TaN(0001), ending in Ta", "series": ["Adsorption of trimethylsilyl compounds, Me3SiX, on bare θ-TaN(0001), ending in Ta, changing the group X"], "definition": "The energy of the slab with one adsorbate, less those of the relaxed clean slab and the free adsorbate, so that a negative one means binding. It has no zero-point, thermal or spin–orbit term.", "method": "Plane-wave PAW DFT, with a dipole correction and Gaussian smearing of 0.2 eV, extrapolated to none. r²SCAN+rVV10 relaxed the slabs at a cutoff of 570 eV with a shifted 2×2 mesh, and their energies are single points with a shifted 3×3 mesh. rev-vdW-DF2 and vdW-DF2 each relaxed the lowest structure and its references again, with no search of its own (so a looser form may be lower in it) and with the slab scaled to its own lattice, at 510 eV (570 for vdW-DF2). The free adsorbate is in a box, at Γ with 0.01 eV of smearing, relaxed from a conformer that the learned potential OrbMol chose. The DFT code's cutoffs are the middle of a smooth edge, and its single points have its search for lower electronic states. The slab's runs have no spin.", "slab": "The slab was cut from the bulk crystal, with 7 atomic layers, and Ta outermost on both sides. The lowest 3 are held at the bulk's places. Its cell has 48 Ta and 36 N, and one adsorbate on one side, which is 1.12 per nm².", "search": "The learned potential PET-MAD with D3 and another learned potential proposed poses from 240 starts and 48 further moves. DFT took a few steps in 11 trials, and went on to relax 6. The search was for the whole molecule, and didn't look for its reactions, whose products may lie much lower. Starts were put in contact, so a barrier may lie between the gas and a structure here.", "known_errors": "Against 5 measured energies of small molecules on RuO₂, IrO₂ and TiN, r²SCAN+rVV10 failed our check. It missed them by 0.47 eV on average (41% of their mean), mostly binding too strongly. The other methods' errors in the energies were 31% in rev-vdW-DF2, 17% in vdW-DF2 and 36% in RPBE. None of those adsorbates had Si. Against the RPA on its own structures, on Cu, Ru, Mo and TiN, r²SCAN+rVV10 bound molecules more strongly by 0.42 eV on average (44%, in 38 cases), and atoms and radicals by 0.45 eV (12%, in 17). rev-vdW-DF2 did so by 21% and 13%. In 70 random cases, two searches that were at least as thorough as this one differed by over 0.05 eV in five (by up to 1.2 eV, or about 50%), and in a sixth only one of them found a minimum with the molecule whole. So a lower structure is missed in a few per cent or more. In 25 cases, 1.3 to 2 times the area moved the energy by 0.02 eV on average (1%), and 0.19 at most. On ten metallic faces two more held layers moved CO's and O's energies by 0.06 eV on average (2%), and by 0.13 at most.", "notes": ["θ-TaN has the structure of WC, and isn't the usual hexagonal phase, ε. Barrier films are mostly cubic or amorphous.", "The energies here count from a higher, metastable form."], "adsorption_energy_eV": {"r²SCAN+rVV10": -1.13, "rev-vdW-DF2": -0.83, "vdW-DF2": -0.53}, "agreement": "The 3 functionals agree on the sign. They span 0.60 eV, or 53% of r²SCAN+rVV10's value.", "lower_product_from_another_start": {"about": "So in r²SCAN+rVV10 the whole adsorbate is at best metastable. The barrier to this wasn't calculated and may be high, and other products may lie lower.", "binding": "It is split into C6H16NSi (bonded to the surface's Ta), CH2 (bonded to the surface's Ta) and H (bonded to the surface's Ta). Within the adsorbate 1 Si–C and 1 C–H bonds opened.", "energy_from_the_same_zero_eV": {"r²SCAN+rVV10": -4.36, "rev-vdW-DF2": -3.72, "vdW-DF2": -2.15}}, "log10_of_the_desorption_rate_per_s": {"about": "Only an estimate, which takes the binding energy for the barrier. Its prefactor of 1e16 per second is assumed, and could be off by two or three powers of ten. Each 0.1 eV of error in the energy is about another, and r²SCAN+rVV10 mostly binds too strongly, so the true rate is probably higher, and may lie outside the range. A reaction may come first.", "150 °C": {"r²SCAN+rVV10": 3, "range_over_the_functionals": [3, 10]}, "300 °C": {"r²SCAN+rVV10": 6, "range_over_the_functionals": [6, 11]}}, "in_r²SCAN+rVV10": {"geometry": {"about": "A bond here is a distance within 0.4 Å of the sum of two covalent radii, or 0.3 Å with H.", "binding": "Its N is bonded to 1 Ta of the surface; 2 of its H are each bonded to 1 Ta of the surface.", "bonds_to_the_surface": {"adsorbate N (which had bonds to 2 C and 1 Si) to surface Ta (which had 3 N among its neighbours)": {"ang": [2.51], "bond_index_ICOBI": [0.33]}, "adsorbate H (which had bonds to 1 C) to surface Ta (which had 3 N among its neighbours)": {"ang": [2.23, 2.3], "bond_index_ICOBI": [0.06, 0.05]}}, "height_of_its_lowest_N_over_the_outermost_Ta_ang": 2.6, "its_most_changed_bonds_free_and_adsorbed_ang": {"Si–N": [[1.728, 1.833]], "C–N": [[1.457, 1.5], [1.454, 1.483]], "C–H": [[1.096, 1.117], [1.093, 1.112], [1.093, 1.107], [1.091, 1.101]]}, "angles_free_and_adsorbed_deg": {"at its bonded N": [[114.7, 119.6, 123.7], [107.4, 110.5, 112.6]]}, "largest_move_in_the_slab_but_for_H_ang": {"Ta": 0.11}, "shortest_distance_to_its_periodic_images_ang": 3.74}, "parts_of_the_energy_eV": {"straining_the_slab": 0.15, "straining_the_adsorbate": 0.59, "between_its_periodic_images_without_the_slab": -0.03, "joining_the_two_in_those_shapes": -1.84}, "rVV10's_term_within_the_whole_eV": -0.9, "bader_charges_e": {"net_on_the_adsorbate's_atoms": -0.22, "at_its_closest_bonds_before_and_after": {"adsorbate N (which had bonds to 2 C and 1 Si)": [-1.53, -1.45], "adsorbate H (which had bonds to 1 C)": [-0.02, -0.07], "surface Ta (which had 3 N among its neighbours)": [0.79, 0.92]}}, "dipole_of_the_free_adsorbate_debye": 0.35, "work_function_clean_and_covered_eV": [5.23, 3.24], "d_band_centre_of_the_clean_site_from_the_fermi_level_eV": {"Ta": 1.42}, "other_relaxed_structures": [{"binding": "Its N is bonded to 1 Ta of the surface; 3 of its H are each bonded to 1 Ta of the surface; 1 of its C is bonded to 1 Ta of the surface.", "closest_bonds": ["adsorbate N (which had bonds to 2 C and 1 Si) to surface Ta (which had 3 N among its neighbours), 2.54 Å", "adsorbate H (which had bonds to 1 C) to surface Ta (which had 3 N among its neighbours), 2.17 Å"], "energy_from_the_same_zero_eV": -1.08}, {"binding": "2 of its H are each bonded to 1 Ta of the surface; its N is bonded to 1 Ta of the surface; 2 of its C are each bonded to 1 Ta of the surface.", "closest_bonds": ["adsorbate H (which had bonds to 1 C) to surface Ta (which had 3 N among its neighbours), 2.13 Å", "adsorbate N (which had bonds to 2 C and 1 Si) to surface Ta (which had 3 N among its neighbours), 2.55 Å"], "energy_from_the_same_zero_eV": -1.07}, {"binding": "Its N is bonded to 1 Ta of the surface; 1 of its H is bonded to 1 Ta of the surface; 1 of its C is bonded to 1 Ta of the surface.", "closest_bonds": ["adsorbate N (which had bonds to 2 C and 1 Si) to surface Ta (which had 3 N among its neighbours), 2.58 Å", "adsorbate H (which had bonds to 1 C) to surface Ta (which had 3 N among its neighbours), 2.19 Å"], "energy_from_the_same_zero_eV": -1.06}], "structure": {"about": "In Å, from the slab's nearest atom, with z along the outward normal.", "cell_ang": [[10.15, 0.0, 0.0], [-5.075, 8.79, 0.0], [0.0, 0.0, 30.0]], "adsorbate": ["Si -3.09 -2.71 3.54", "C -4.88 -2.98 3.07", "H -5.21 -2.30 2.26", "H -5.57 -2.76 3.89", "H -5.04 -4.01 2.76", "C -2.12 -4.29 3.38", "H -2.39 -4.91 2.52", "H -1.04 -4.18 3.36", "H -2.37 -4.90 4.26", "C -3.06 -2.28 5.38", "H -2.06 -2.27 5.81", "H -3.62 -3.07 5.89", "H -3.54 -1.33 5.63", "C -4.30 0.17 3.26", "C -2.81 -0.01 3.14", "N -2.35 -1.33 2.60", "C -0.87 -1.34 2.65", "C -0.12 -1.34 3.98", "H -4.74 -0.39 4.09", "H -4.53 1.23 3.38", "H -4.84 -0.17 2.36", "H -2.38 0.76 2.49", "H -2.36 0.14 4.14", "H -0.53 -2.25 2.11", "H -0.54 -0.41 2.12", "H -0.42 -0.50 4.61", "H -0.26 -2.27 4.52", "H 0.94 -1.23 3.75"], "nearest_atoms_of_the_slab": ["Ta 0.00 0.00 0.00", "Ta 0.01 -2.97 -0.01", "Ta -5.10 -2.96 0.02", "Ta -5.10 0.00 -0.01", "Ta -2.58 -1.49 0.11", "Ta -2.56 -4.45 0.00", "Ta -2.56 1.49 -0.02", "Ta -5.10 -5.91 -0.01", "Ta -7.61 -1.49 -0.01", "Ta -2.56 -7.36 -0.01", "Ta -0.03 -5.87 -0.02", "N -1.72 -0.03 -1.45", "N -1.72 -2.95 -1.45", "Ta -7.64 -4.40 -0.01"]}}, "as_the_other_functionals_relaxed_it": {"rev-vdW-DF2": {"lattice_longer_by_percent": 0.3, "binding": "Its N is bonded to 1 Ta of the surface; 1 of its H is bonded to 1 Ta of the surface.", "bond_from_its_N_to_Ta_ang": 2.57}, "vdW-DF2": {"lattice_longer_by_percent": 2.7, "binding": "Its H is near enough to the surface's Ta for a long or partial bond.", "distance_from_its_H_to_Ta_ang": 2.54}}, "orbital_levels_from_the_vacuum_eV": {"about": "An empty level within 1.2 eV of the vacuum is left out.", "r²SCAN+rVV10": {"free_adsorbate": {"highest_filled": -4.85}}}, "runs_below": "They are those on the slab with its adsorbate, and any that ran out of memory. The references' had like inputs, and are left out with their warnings. The first steps were stopped after six on purpose, which the DFT code can call a failure.", "run_times": ["relaxations with a learned potential, and not DFT (112 atoms): 45 s on one shared H100.", "search for poses with the learned potential PET-MAD-S 1.6.0 and D3 (112 atoms): 1,100 s on 16 vCPUs (Intel Xeon).", "r²SCAN+rVV10 first steps from several poses in the DFT code, 4 runs (112 atoms): 257 to 3,573 s each on 8 vCPUs (AMD EPYC, Intel Xeon).", "r²SCAN+rVV10 relaxation, 6 runs (112 atoms): 274 to 2,259 s each on 8 vCPUs (AMD EPYC, Intel Xeon).", "run in the DFT code that needed more memory, 2 runs: 762 to 862 s each on 8 vCPUs (AMD EPYC).", "r²SCAN+rVV10 single point (112 atoms): 1,932 s on 16 vCPUs (Intel Xeon).", "r²SCAN+rVV10 single point, 4 runs (112 atoms): 625 to 1,301 s each on 8 vCPUs (AMD EPYC).", "rev-vdW-DF2 relaxation, 2 runs (112 atoms): 305 to 359 s each on 8 vCPUs (AMD EPYC).", "rev-vdW-DF2 single point, 2 runs (112 atoms): 220 to 503 s each on 8 vCPUs (Intel Xeon).", "vdW-DF2 relaxation, 2 runs (112 atoms): 571 to 1,175 s each on 8 vCPUs (AMD EPYC).", "vdW-DF2 single point, 2 runs (112 atoms): 198 to 272 s each on 8 vCPUs (AMD EPYC)."]}